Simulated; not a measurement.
{"what": "Modifying a surface, as before an etch: added Cl, on bare NiSi(010), in the setting Pnma, whose b is the shortest axis", "coverage": "8 Cl atoms in the cell, which is 7.1 per nm², or 2 for each (1×1) cell of the unreconstructed face", "series": "The coverage changes, through 1, 4, 8, 12 and 16 in the cell.", "method": "Plane-wave PAW DFT in our DFT code, with a smooth cutoff centred on 570 eV, a shifted 3×3 mesh, a dipole correction, and Gaussian smearing of 0.2 eV, extrapolated to zero. Slabs and gases were relaxed in r²SCAN+rVV10. RPBE and rev-vdW-DF2 are single points on the r²SCAN+rVV10 structures and lattice, and of those only rev-vdW-DF2 has dispersion. The cell keeps the untreated lattice, so a modified layer can be strained. Energies have no zero-point, thermal or spin–orbit terms, and none is a barrier. Each slab's energy had a search for lower electronic states, spin-polarised ones included. Each gas is the lowest of a few shapes, in each functional's own lowest spin, which needn't be the measured ground state.", "starting_surface": "Ni₄₀Si₄₀, over 112.9 Å². The slab was cut from the bulk crystal, with 5 atomic layers. The lowest 2 are held at the bulk's places. This five-layer slab takes a (1×2) distortion of up to 0.5 Å, which is calculated and not a measured one, and an adsorbate can change it.", "search": "Basin hopping with short anneals, on the learned potentials PET-MAD-XS and PET-MAD-S (1.6), which have no spin, tried 9,662 structures, with the added atoms on the surface, in its bonds and beneath it. From the lowest, 200 more were tried on another learned potential. The lowest structures with other added elements were also tried here, first on a learned potential. The surface's own atoms could move, but none was added or lost. A structure didn't count if a molecule had come off, if two like added atoms had bonded, if one lay among the held atoms, or if it stood over 6 Å above the starting top. DFT calculated 19 of them and relaxed 6, with PET-MAD-S choosing the optimiser's steps. DFT ranked them without spin, apart from the few that had a search for lower states, and then tried 14 of the others again with spin. The lowest in this cell needn't be the real surface's form, nor one that it can reach.", "known_errors": "This surface's values haven't been checked against measurements. On elemental metals, r²SCAN+rVV10 overbound 14 measured adatoms by a mean 12% of their bonds (0.41 eV), and RPBE erred by 5%. Against nine measured enthalpies of reactions among main-group gases, the bare electronic energies were off by a mean 2% (0.16 eV) in r²SCAN+rVV10, 8% in RPBE, 5% in rev-vdW-DF2 and 2% in HSE06. Against four of tungsten's fluorides, which also lack spin–orbit coupling, r²SCAN+rVV10 overbound by a mean 7% (0.9 eV). Removal energies haven't been checked against measurements, and aren't etch rates. They can jump by several eV between coverages, with how well the hole heals. Of about 1,600 whose remaining atoms another calculation also reached, a fifth were over 10% lower with the rest in its lowest known form. RPBE's removal energies can be far below the others'. In one test each on Si, TiN and HfO₂, relaxing the slabs in RPBE at its own volume raised them by 1, 5 and 19% (up to 0.65 eV), which closed under a fifth of that difference. A second search, twice as hard and from another seed, ended over 0.05 eV a cell above or below the first in 3 of 78 plain overlayers, and in 33 of 76 rebuilt layers. Those 33 differed by a median 3% of the mean reaction energy (0.04 eV), and four by over 10%. On the same structures and one k-point, VASP differed from our DFT code by a mean 0.7% in both 173 reaction energies (0.01 eV) and 100 removal energies (0.03 eV). Lower structures can still have been missed. A rebuilt layer's shift of levels depends on the structure that its search ended in, which all the methods share. In 76 such layers a second search moved it by a mean 22% (0.24 eV) in r²SCAN+rVV10, and by up to 2 eV, with a change of sign. It moved 78 plain overlayers' shifts by a mean 4%, and seven of those by 0.05 to 0.5 eV.", "lowest_structure_in_r²SCAN+rVV10": "Back bonds broken in the cell: 11. Added atoms that lie beneath a neighbour: 0. Atoms other than H, N, O, S and halogens that lie over 1.2 Å from the starting places that they best match: 2 Si (up to 6.1 Å). New bonds among the surface's own atoms: 3 Ni–Si and 3 Si–Si.", "reaction_energies_eV (negative is downhill)": [{"reaction": "1/2 Cl₂(g) → Cl(surface)", "mean_from_the_starting_surface": {"r²SCAN+rVV10": -2.23, "RPBE": -1.61, "rev-vdW-DF2": -2.01}, "methods_on_its_sign": "they agree", "mean_from_4_to_8_in_the_cell": {"r²SCAN+rVV10": -1.98, "RPBE": -1.29, "rev-vdW-DF2": -1.79}}, {"reaction": "Cl(g) → Cl(surface)", "mean_from_the_starting_surface": {"r²SCAN+rVV10": -3.54, "RPBE": -2.9, "rev-vdW-DF2": -3.42}, "methods_on_its_sign": "they agree"}, {"reaction": "HCl(g) → Cl(surface) + 1/2 H₂(g)", "mean_from_the_starting_surface": {"r²SCAN+rVV10": -1.27, "RPBE": -0.7, "rev-vdW-DF2": -1.15}, "methods_on_its_sign": "they agree"}], "taking_off_an_atom": {"about": "The energy to take one atom of the surface into the gas, alone or with ligands from within 5 Å. PET-MAD-S ranked up to 12 unlike atoms that have enough within that reach, mostly with only their own and the nearest others, and DFT relaxed what the easiest of those left behind. That had no further search, so each value is an upper bound on its reaction's energy in this cell. A lone atom was taken from a modified site. Bonds and moves are net changes, since a like atom can drop into the hole. Only these products were tried.", "from_this_surface": [{"leaves_as": "Ni(g)", "its_unpaired_electrons_in_r²SCAN+rVV10": 2, "energy_eV": {"r²SCAN+rVV10": 5.73, "RPBE": 4.86, "rev-vdW-DF2": 5.6}, "methods_on_the_sign": "they agree", "bonds_cut": {"Ni–Si": 3, "Ni–Cl": 1}, "net_bonds_gained_by_the_rest": {"Si–Cl": 1, "Ni–Si": -1}, "atoms_tried": 4, "largest_move_of_the_rest_Å": 0.77}, {"leaves_as": "NiCl₂(g)", "its_unpaired_electrons_in_r²SCAN+rVV10": 2, "energy_eV": {"r²SCAN+rVV10": 4.42, "RPBE": 2.93, "rev-vdW-DF2": 4.43}, "methods_on_the_sign": "they agree", "bonds_cut": {"Ni–Si": 3, "Si–Cl": 1, "Ni–Cl": 1}, "its_ligands": "It had 1 of its 2 ligands, and took 1 from other atoms.", "atoms_tried": 11, "largest_move_of_the_rest_Å": 0.33}, {"leaves_as": "SiCl₄(g)", "its_unpaired_electrons_in_r²SCAN+rVV10": 0, "energy_eV": {"r²SCAN+rVV10": 2.8, "RPBE": 0.84, "rev-vdW-DF2": 2.59}, "methods_on_the_sign": "they agree", "bonds_cut": {"Ni–Si": 2, "Si–Si": 2, "Si–Cl": 3, "Ni–Cl": 1}, "net_bonds_gained_by_the_rest": {"Si–Si": 2, "Ni–Si": 1, "Ni–Cl": -1}, "its_ligands": "It had 1 of its 4 ligands, and took 3 from other atoms.", "atoms_tried": 7, "largest_move_of_the_rest_Å": 0.83}], "from_the_starting_surface": [{"leaves_as": "Ni(g)", "its_unpaired_electrons_in_r²SCAN+rVV10": 2, "energy_eV": {"r²SCAN+rVV10": 5.79, "RPBE": 5.2, "rev-vdW-DF2": 5.89}, "methods_on_the_sign": "they agree", "bonds_cut": {"Ni–Si": 4}, "atoms_tried": 3, "largest_move_of_the_rest_Å": 0.39, "with_the_rest_in_its_lowest_known_form": {"about": "Another calculation reached a lower structure of the remaining atoms, by taking NiO off the surface with added O (1 in the cell). Getting there from this one may take several hops, which weren't calculated.", "energy_eV": {"r²SCAN+rVV10": 5.63, "RPBE": 5.11, "rev-vdW-DF2": 5.75}}}]}, "the_modified_layer": {"about": "All in r²SCAN+rVV10, as means over each group. For the surface's own atoms, two numbers are the values before and after the modification. Bonds are judged by distance. A back bond joins two of the starting surface's atoms, other than H and terminal groups, and counts as broken once it's 25% longer or another atom has gone into it. ICOHP (more negative for a stronger covalent bond, and not a bond energy) and the bond order ICOBI come from our DFT code's own, still provisional projection, and compare only between bonds of the same elements. Bader's charges are left out where their basins are in doubt. Löwdin's depend on the projection, and show only trends.", "added_atoms": [{"atoms": "4 Cl, bonded to 1 Si", "height_over_those_Å": 1.97, "Bader_charge_e": -0.75, "Löwdin_charge_e": -0.18, "Cl–Si": {"length_Å": 2.061, "ICOHP_eV": -7.07, "ICOBI": 0.87}}, {"atoms": "2 Cl, bonded to 2 Ni", "height_over_those_Å": 1.76, "Bader_charge_e": -0.51, "Löwdin_charge_e": -0.37, "Cl–Ni": {"length_Å": 2.233, "range_Å": [2.16, 2.3], "ICOHP_eV": -2.09, "ICOBI": 0.27}}, {"atoms": "2 Cl, bonded to 1 Ni and 1 Si", "height_over_those_Å": 1.34, "Bader_charge_e": -0.7, "Löwdin_charge_e": -0.16, "Cl–Ni": {"length_Å": 2.42, "ICOHP_eV": -1.38, "ICOBI": 0.18}, "Cl–Si": {"length_Å": 2.139, "ICOHP_eV": -5.89, "ICOBI": 0.72}}], "lowest_and_highest_added_atom_over_the_starting_top_Å": [1.25, 3.27], "mean_distance_to_the_nearest_like_added_atom_Å": {"Cl": 3.27}, "the_surface's_atoms": [{"atoms": "2 Ni, bonded to 1 Cl of the added atoms", "rise_Å": 0.1, "Bader_charge_e": [-0.41, -0.24], "change_of_Löwdin_charge_e": 0.04, "back_bonds_an_atom": {"before": 4.5, "kept": 3.5, "broken": 1.0, "new": {"Ni": 0.5}}, "kept_back_bonds": {"to": "Si", "length_Å": [2.278, 2.267], "ICOHP_eV": [-2.13, -2.37], "ICOBI": [0.35, 0.383]}}, {"atoms": "2 Ni, bonded to 2 Cl of the added atoms", "rise_Å": 0.18, "Bader_charge_e": [-0.41, -0.02], "change_of_Löwdin_charge_e": 0.07, "back_bonds_an_atom": {"before": 4.5, "kept": 3.0, "broken": 1.5}, "kept_back_bonds": {"to": "Si", "length_Å": [2.289, 2.301], "ICOHP_eV": [-2.05, -2.06], "ICOBI": [0.337, 0.374]}}, {"atoms": "6 Si, bonded to 1 Cl of the added atoms", "rise_Å": 0.39, "Bader_charge_e": [0.29, 1.05], "change_of_Löwdin_charge_e": 0.4, "back_bonds_an_atom": {"before": 5.0, "kept": 3.2, "broken": 1.8, "new": {"Ni": 0.5, "Si": 0.5}}, "kept_back_bonds": {"to": "Ni, Si", "length_Å": [2.378, 2.341], "ICOHP_eV": [-2.13, -2.19], "ICOBI": [0.345, 0.342]}}], "broken_back_bonds_in_the_cell": 11}, "levels_eV": {"work_function_before_and_after": {"r²SCAN+rVV10": [4.78, 5.43], "RPBE": [4.55, 5.22], "rev-vdW-DF2": [4.87, 5.49]}, "its_change": {"r²SCAN+rVV10": 0.65, "RPBE": 0.67, "rev-vdW-DF2": 0.62}}, "other_structures": {"others_that_r²SCAN+rVV10_relaxed_to_within_0.01_to_0.2_eV_a_cell": 0, "some_with_other_sites_or_bonds (which needn't be the next lowest)": [{"r²SCAN+rVV10_energy_above_this_one_eV_a_cell": 1.5, "added_atoms": "5 Cl bonded to 1 Si; 3 Cl bonded to 2 Ni. Broken bonds of the surface's own: 0."}]}, "structure": {"about": "Relaxed in r²SCAN+rVV10, in Cartesian Å, and without its 32 deepest atoms.", "cell": [[10.179, 0.0, 0.0], [0.0, 11.095, 0.0], [0.0, 0.0, 26.0]], "added": ["Cl 1.35 0.16 11.88", "Cl 3.94 2.81 11.79", "Cl 4.40 6.57 10.59", "Cl 1.20 7.04 10.54", "Cl 8.83 9.48 10.49", "Cl 9.01 3.90 10.43", "Cl 7.19 1.03 10.06", "Cl 7.56 6.59 9.86"], "others": ["Si 1.27 0.16 9.84", "Si 3.81 2.56 9.76", "Ni 10.17 9.64 8.75", "Ni 7.54 10.10 8.74", "Ni 7.57 4.47 8.74", "Si 3.96 0.42 8.73", "Si 1.50 2.18 8.68", "Si 1.49 7.91 8.68", "Si 4.20 5.88 8.64", "Ni 2.54 4.27 8.58", "Ni 10.12 3.75 8.58", "Ni 4.94 9.41 8.54", "Si 6.69 2.40 8.51", "Si 6.73 8.01 8.49", "Ni 2.40 9.99 8.40", "Ni 5.00 3.78 8.35", "Ni 2.57 6.52 7.13", "Si 8.65 8.89 7.11", "Si 0.85 5.09 7.11", "Si 6.02 10.65 7.06", "Si 8.55 3.25 7.04", "Ni 5.16 7.25 7.04", "Si 6.13 5.16 7.03", "Si 3.44 8.65 7.02", "Ni 0.08 7.29 6.99", "Si 0.78 10.69 6.95", "Ni 5.13 1.66 6.93", "Ni 2.56 1.04 6.89", "Si 3.40 3.14 6.88", "Ni 0.05 1.75 6.88", "Ni 7.67 1.09 6.85", "Ni 7.73 6.72 6.83", "Ni 5.05 3.85 5.43", "Ni 2.47 9.99 5.42", "Ni 5.03 9.35 5.39", "Ni 7.58 10.05 5.37", "Si 1.62 7.80 5.35", "Ni 2.46 4.52 5.35", "Ni 7.61 4.52 5.35", "Si 4.15 6.03 5.35", "Si 9.32 6.02 5.35", "Ni 10.12 3.86 5.34", "Si 9.27 0.44 5.30", "Si 4.17 0.40 5.30", "Si 6.72 2.36 5.28", "Ni 10.12 9.35 5.28", "Si 6.71 7.90 5.28", "Si 1.60 2.35 5.27"]}, "run_times": ["r²SCAN+rVV10 relaxation of the starting surface in our DFT code, with other functionals' single points (80 atoms): 3,146 s on 16 vCPUs (Intel Xeon).", "r²SCAN+rVV10 relaxations of a gas in our DFT code, with other functionals' single points, 7 runs (1 to 5 atoms): 29 to 1,291 s each on 8 vCPUs (AMD EPYC).", "relaxations with the treatment undone, on the learned potential PET-MAD-S (1.6): 28 s on 32 vCPUs (AMD EPYC 9755).", "r²SCAN+rVV10 relaxations of the surfaces that products leave behind, in our DFT code, with other functionals' single points, 2 runs (79 to 87 atoms): 815 to 2,979 s each on 32 vCPUs (Intel Xeon).", "basin hopping on the learned potentials PET-MAD-XS and PET-MAD-S (1.6), 2 runs (88 atoms): 1,367 to 2,068 s each on 16 vCPUs (AMD EPYC, Intel Xeon).", "random changes to structures, with no calculation: 7 s on 4 vCPUs (Intel Xeon).", "relaxations with a learned potential, and not DFT, 2 runs (88 atoms): 1 to 23 s each on one shared H100.", "r²SCAN+rVV10 relaxations of a coverage's candidates in our DFT code, with other functionals' single points, 2 runs (88 atoms): 4,208 to 5,630 s each on 32 vCPUs (Intel Xeon)."]}